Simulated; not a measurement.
{"formula": "ZnAl2Se4", "space_group": "I-42m", "property": "spin–orbit splittings at the band edges", "method": {"name": "r²SCAN with spin–orbit coupling", "program": "dft", "known_error": "In our tests on 11 semiconductors with no atom heavier than tellurium, r²SCAN's split-off energies were typically 5% under the measured ones (in Carrier and Wei, arXiv:cond-mat/0403409), while its gaps are usually too narrow, and its spin splittings have had only one test against measurement (Sakano et al., arXiv:1205.3005)."}, "notes": ["The bands, and so the gap, were made self-consistent with spin–orbit coupling, with no atom moved.", "The remaining notes are on the crystal's structure and ground state.", "The gap in r²SCAN is typically 20 to 30% too narrow, by our tests."], "caution": "The crystal's structure or ground state is in some doubt; see the notes after the results.", "structure": {"cell": {"a": 5.453, "c": 11.308}, "sites": [["Zn", "2a", 0, 0, 0], ["Al", "4d", 0, 0.5, 0.25], ["Se", "8i", 0.2369, 0.2369, 0.3775]], "relaxed_in": "r²SCAN", "starting_structure": "a calculated one from the Alexandria database"}, "values": {"r²SCAN_gap_without_the_coupling_eV": 2.69, "r²SCAN_gap_with_the_coupling_eV": 2.58, "valence_top_at": "Γ", "conduction_bottom_at": "Γ", "valence_split_off_energy_eV": 0.35, "valence_spin_splitting_meV": 0, "valence_spin_splitting_coefficient_α_eV_Å": "under 0.05", "conduction_spin_splitting_meV": 0, "conduction_spin_splitting_coefficient_α_eV_Å": 0.05}, "measured": ["Measured on ZnAl2Se4 (I-4): band gap 3.52 eV (13 K, optical energy gap)."], "ground_state": {"method": "r²SCAN", "program": "dft", "energy_above_hull_meV_per_atom": 9, "magnetic_order": "none"}, "notes_on_the_results": {"notes": ["Without the coupling, the valence edge at Γ has three levels within 264 meV. With it, the second pair of levels there lies 109 meV lower than the first, and the third 483 meV lower. That fits one threefold level which the crystal field has split, with a split-off energy of 353 meV, though the levels' orbitals weren't examined.", "Without the coupling, the conduction edge isn't a threefold level that lies clear of the other bands, so it gets no split-off energy.", "Spins at the valence edge: the band's two branches lie within 1 meV of each other. Near Γ they have no splitting that is linear in k, or one with a coefficient under 0.05 eV Å. The fit gives about 0.009, which is too small to be resolved here.", "Spins at the conduction edge: the band's two branches lie within 1 meV of each other. Near Γ they part by 2αk, with a linear coefficient α of 0.05 eV Å across [0 0 1] and next to nothing along it. The spins turn the opposite way to k as k goes round the point, in Dresselhaus's pattern. Their component along any one axis makes up at most 50% of their squared length, with each direction of k weighted by its splitting squared. Rashba's pattern makes up 0% of the spins' squared length, with the same weights.", "The remaining notes are on the crystal's structure and ground state.", "The crystal lies 9 meV per atom above another structure of this formula, a measured one (COD 1537366) in space group I-4."]}, "run_times": {"this_property": ["r²SCAN+SOC single point with band energies (7 atoms, 75 k-points, with a search for the band edges over many further k-points): 12 s on 16 vCPUs (AMD EPYC)."]}}